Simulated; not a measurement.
{"formula": "Th(C2O4)2·4H2O", "space_group": "C2/c", "property": "band gap", "method": {"name": "HSE06, without phonons or spin–orbit coupling, but for the values that name the coupling", "program": "dft"}, "notes": ["The change that spin–orbit coupling makes to the gap is from HSE06 made self-consistent with it.", "Coordinates of k are in the reciprocal axes of the conventional cell."], "values": {"band_gap_eV": 5.03, "gap_type": "direct", "valence_top_at": "Γ", "conduction_bottom_at": "Γ", "least_direct_gap_eV": 5.03, "band_gap_with_spin_orbit_eV": 5.02, "least_direct_gap_with_spin_orbit_eV": 5.02}, "structure": {"cell": {"a": 13.602, "b": 7.716, "c": 10.789, "beta": 117.43}, "sites": [["Th", "4e", 0, 0.2486, 0.25], ["H", "8f", 0.0918, 0.5133, 0.1133], ["H", "8f", 0.1262, 0.4021, 0.7592], ["H", "8f", 0.165, 0.156, 0.8729], ["H", "8f", 0.2261, 0.2671, 0.1267], ["C", "8f", 0.0374, 0.0649, 0.9881], ["C", "8f", 0.232, 0.3077, 0.5442], ["O", "8f", 0.0647, 0.1988, 0.061], ["O", "8f", 0.0656, 0.0229, 0.8964], ["O", "8f", 0.0826, 0.499, 0.197], ["O", "8f", 0.1339, 0.3638, 0.4844], ["O", "8f", 0.1941, 0.2411, 0.8318], ["O", "8f", 0.198, 0.1633, 0.3332]], "relaxed_in": "r²SCAN+rVV10", "starting_structure": "a calculated one from the Materials Project"}, "ground_state": {"method": "r²SCAN+rVV10", "program": "dft", "energy_above_hull_meV_per_atom": 52, "band_gap_eV": 3.71, "band_gap_with_spin_orbit_eV": 3.71, "magnetic_order": "none"}, "notes_on_the_results": {"notes": ["The valence bands are as high at a point near k = (0, 0.67, 0), to within 0.01 eV."], "on_the_method": {"known_error": "In our tests on crystals other than halides to which it gave 4 to 6 eV, HSE06 missed 14 measured band gaps by 0.4 eV on average, nearly always too narrow, and 28 edges of absorption by as much, either way."}}, "run_times": {"this_property": ["HSE06 single point with band energies (50 atoms, 12 k-points, bands at 4 k-points): 44 s on 16 vCPUs (AMD EPYC).", "HSE06 single point (50 atoms, 12 k-points): 27 s on 16 vCPUs (AMD EPYC).", "HSE06+SOC single point (50 atoms, 12 k-points): 2.2 min on 32 vCPUs (AMD EPYC).", "Together these used 89 vCPU-minutes."]}}